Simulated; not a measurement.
{"formula": "Cu2MoBr6", "space_group": "C2/m", "property": "relaxed structure and formation energy", "method": {"name": "r²SCAN+U+rVV10 (U = 2.7 eV on Mo)", "program": "dft", "known_error": "On oxides and halides with a U in our tests, it missed measured formation enthalpies by 0.03 eV per atom and volumes by 2% on average. Its competing phases and elements may have used any of our builds. Put on one zero, their energies agreed within 0.13 meV per atom in nine of ten, but about one magnetic run in fifty ended in another state."}, "notes": ["A learned potential took the relaxation's first steps, and DFT finished it. No distortion of lower symmetry was looked for, except any that an order of spins or orbitals brings, so the crystal may be unstable against one.", "The hull is built from a list of measured and predicted phases of these elements, in the same method. Most of those were relaxed by a learned potential and then loosely by DFT, which in a few left the potential's cell as it was.", "The energies of the metals with a U, and of O₂, F₂ and Cl₂, each have a shift that is fitted to measured formation enthalpies.", "The states at the Fermi level are averaged over about 0.1 eV.", "A label such as Br1 counts that element's sites, in the structure's order.", "The formation energy is relative to fcc Cu, Mo's fitted energy and solid Br₂.", "Our list of phases has no other structure of this formula, so none was compared.", "r²SCAN binds monovalent Cu in halides too weakly against divalent Cu and the metal, by 0.3 to 0.5 eV for each Cu atom in our tests against measurement. So it makes the real CuCl, CuBr and CuI unstable, and halides with less Cu too stable.", "r²SCAN+U+rVV10 can choose the wrong magnetic order, or give one to a crystal that really has none."], "caution": "Some of these results are doubtful; see the notes after them.", "structure": {"cell": {"a": 6.501, "b": 11.625, "c": 6.454, "beta": 105.29}, "sites": [["Cu", "4g", 0, 0.127, 0], ["Mo", "2c", 0, 0, 0.5], ["Br", "4i", 0.2718, 0, 0.2651], ["Br", "8j", 0.2109, 0.1613, 0.7562]], "relaxed_in": "r²SCAN+U+rVV10 (U = 2.7 eV on Mo)", "before_relaxation": {"source": "a calculated one from the Alexandria database", "space_group": "C2/c", "cell": {"a": 14.513, "b": 12.725, "c": 7.301, "beta": 120.1}, "sites": [["Cu", "8f", 0.2049, 0.163, 0.0394], ["Mo", "4e", 0, 0.7529, 0.25], ["Br", "8f", 0.1088, 0.1027, 0.6905], ["Br", "8f", 0.1114, 0.263, 0.1607], ["Br", "8f", 0.1197, 0.3958, 0.7289]]}}, "values": {"formation_energy_eV_per_atom": -0.569, "energy_above_hull_meV_per_atom": 56, "band_gap_eV": 0.0, "states_at_fermi_level_per_eV_per_atom": 0.62, "unenhanced_sommerfeld_coefficient_mJ_per_K2_per_mol_of_atoms": 1.46, "density_g_per_cm3": 4.96, "volume_Å3_per_atom": 26.14, "magnetic_order": "ferrimagnetic", "kind_of_order_is_decided_in_this_method": false, "net_moment_μB_per_formula_unit": 1.0, "dimensions_of_bonding": 1, "is_polar": false, "nearest_neighbours_Å": {"Cu–Br": 2.38, "Mo–Br": 2.61}, "neighbours": {"Cu": "6 Br (2 at 2.38, 2 at 2.58 and 2 at 3.24 Å) and 1 Cu at 2.95 Å [CuBr₆ octahedron, uneven bonds, angles 80 to 110°]", "Mo": "6 Br (2 at 2.61 and 4 at 2.63 Å) [MoBr₆ octahedron]", "Br1": "2 Cu at 2.58 Å and 1 Mo at 2.61 Å", "Br2": "2 Cu at 2.38 and 3.24 Å and 1 Mo at 2.63 Å"}, "shortest_distances_of_other_pairs_Å": {"Cu–Mo": 3.55}, "lowest_mixture_of_other_formulas": [{"formula": "MoBr3", "space_group": "R-3", "share_of_atoms": 0.444, "formation_energy_eV_per_atom": -0.895, "structure_is_by_analogy": true}, {"formula": "Cu3Br4", "space_group": "P-43m", "share_of_atoms": 0.389, "formation_energy_eV_per_atom": -0.405, "structure_is_from": "OQMD"}, {"formula": "CuBr2", "space_group": "C2/m", "share_of_atoms": 0.167, "formation_energy_eV_per_atom": -0.422, "structure_is_from": "the Materials Project"}], "energy_above_that_mixture_meV_per_atom": 56}, "notes_on_the_results": {"notes": ["The crystal's relaxation moved far from the starting structure.", "The crystal's relaxation began in space group C2/c with 18 atoms in the primitive cell, and ended within 0.03 Å of the higher symmetry of space group C2/m.", "Through its 6 Br, Cu shares edges with 3 Cu and 2 Mo, and corners with 2 Mo. Through its 6 Br, Mo shares edges with 4 Cu, and corners with 4 Cu.", "The strongest bonds, judged by their lengths, form chains, and the shortest contact between those is Cu–Br at 3.24 Å.", "The magnetic order is undecided, since the lowest states are too close to rank with confidence.", "Occupations of the d shells' natural orbitals, out of 1 for each spin, with U = 2.7 eV on Mo: Mo, majority 0.99 × 3, 0.40, 0.39 and minority 0.30 × 2, 0.10, 0.08 × 2.", "The electrons with a U may settle in several states, and this is the lowest that a search found in this cell.", "The crystal comes out as a metal with its U, which suits insulators: a U favours moments, and an order of charges or orbitals that would open a gap can be missed."]}, "run_times": {"relaxation_and_ground_state": ["The learned potential PET-MAD, first guess at the structure, which DFT may not use (18 atoms): 11 s on 4 vCPUs (AMD EPYC).", "r²SCAN+U+rVV10 single point, 37 runs: from 8 s (18 atoms, 75 k-points, light settings) to 94 s (18 atoms, 75 k-points, spin-polarised, light settings) on 16 vCPUs, summing to 18 min.", "r²SCAN+U+rVV10 single point, 6 runs (18 atoms, 12 k-points, spin-polarised, light settings): 15 to 32 s each on 4 vCPUs (Intel Xeon), summing to 2.2 min.", "r²SCAN+U+rVV10 search for the lowest filling of the orbitals, 2 runs (18 atoms, 9 k-points, spin-polarised, light settings): 50 to 78 s each on 4 vCPUs (Intel Xeon).", "r²SCAN+U+rVV10 relaxation, 8 runs (spin-polarised): from 19 s (18 atoms, 90 k-points, 2 steps) to 2.4 min (36 atoms, 112 k-points, 2 steps) on 16 vCPUs, summing to 11 min.", "r²SCAN+U+rVV10 single point with band energies, 2 runs (18 atoms, 224 k-points, spin-polarised): 87 s (bands at 44 k-points) and 2.8 min (bands at 162 k-points) on 16 vCPUs (Intel Xeon).", "Together these used 9.1 vCPU-hours."]}}